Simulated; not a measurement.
{"formula": "Ni2PdPt", "space_group": "P4/mmm", "property": "magnetocrystalline anisotropy and orbital moments", "method": {"name": "r²SCAN with spin–orbit coupling, in the projected form, by second variation, summed by tetrahedra, without the spins' canting", "program": "dft", "known_error": "On 20 ferromagnetic metals in our tests, given their measured structures and orders, it had the measured easy direction for 16 and the anisotropy constant within a factor of two for 10, but another order can reverse its sign. r²SCAN has no unique form for spins that can tilt. On 60 random magnets with small cells, in the DFT code but with smearing, older PAW data and coarser k-meshes, the spin–orbit part in its multicollinear form, which we trust less, differed from the projected form's by a median of 21%, and had the other sign for 6."}, "notes": ["With so heavy an element, second variation can be a third off a self-consistent result.", "The anisotropy is for 0 K, and includes the dipolar energy. We haven't tested the orbital moments against measurements.", "The remaining notes are on the crystal's structure and ground state.", "r²SCAN can give a metal moments that are too large, or that the real one lacks, and can choose the wrong order."], "structure": {"cell": {"a": 3.826, "c": 3.553}, "sites": [["Ni", "2e", 0, 0.5, 0.5], ["Pd", "1a", 0, 0, 0], ["Pt", "1c", 0.5, 0.5, 0]], "relaxed_in": "r²SCAN", "starting_structure": "a calculated one from the Alexandria database"}, "values": {"anisotropy_constant_MJ_per_m3": -5.17, "anisotropy_energy_meV_per_magnetic_atom": -0.84, "easy_plane_at_right_angles_to": "c", "direction_is_clear_of_the_k_point_error": true, "field_that_turns_it_out_of_the_plane_T": 23, "spin_magnetisation_T": 0.58, "orbital_moments_μB": {"spins along c": {"Ni": 0.071, "Pd": 0.001, "Pt": 0.135}, "spins along a": {"Ni": 0.047, "Pd": 0.024, "Pt": 0.128}}}, "ground_state": {"method": "r²SCAN", "program": "dft", "energy_above_hull_meV_per_atom": 31, "magnetic_order": "ferromagnetic"}, "notes_on_the_results": {"notes": ["Spin–orbit coupling is added to the collinear state by second variation. In r²SCAN the spin moments within atomic spheres are Ni 0.98, Pd 0.38, Pt 0.41 μB. The magnetic atoms are taken to be those of Ni.", "The spins lie in the plane at right angles to c. Along c they cost 0.84 meV per magnetic atom more, so K = −5.17 MJ/m³, to within about 0.29 from the k-points and how they are summed.", "In meV per magnetic atom, the energy along a less that along c is made of −0.77 from spin–orbit coupling in second variation with smearing, −0.07 from removing the smearing and +0.00 from the dipolar fields between the atoms (without a sample's shape). Half the change in each element's spin–orbit energy is Ni +0.42, Pd +0.46, Pt −1.56. That splits what two elements cause together equally between them, and would add up to the first part if second order were exact.", "Orbital moments are means over a site's atoms, projected on orthogonalised (Löwdin) atomic orbitals, in second variation, and positive where parallel to the atom's spin.", "As a magnet it has no easy axis, and so no magnetic hardness.", "The dipolar part is summed over the spin density of the run without spin–orbit coupling. It leaves out each atom's field on itself, taking an atom to be all the points that lie nearest to it.", "In its projected form, r²SCAN sees the spin density only along the direction that is being tested, so a tilt of the spins away from that direction has no exchange field. Symmetry lets the spins cant when they lie along some of these directions. The projected form leaves out the energy of that canting, which can exceed the whole anisotropy, and reverse its sign.", "By the DFT code's own check, the state without spin–orbit coupling may be unstable. No lower one was sought, and it could have another anisotropy.", "The finest k-mesh has 18,522 points. The directions' energies are summed on it by tetrahedra, which have no smearing but converge more slowly with the k-mesh. The density, the spin and orbital moments and the elements' shares have a Gaussian smearing of 0.1 eV. The PAW data and the cutoff, of 627 eV, are the defaults of the DFT code."]}, "run_times": {"this_property": ["r²SCAN single point (4 atoms, 686 k-points, spin-polarised): 15 s on 4 vCPUs (Intel Xeon).", "NumPy and SciPy, dipolar sum over the spin density: 2 s on 4 vCPUs (Intel Xeon).", "r²SCAN single point with force-theorem magnetic anisotropy, continued from the converged state, 2 runs (4 atoms, 686 k-points, spin-polarised): 93 s (5,488-point k-mesh for the non-self-consistent bands) and 2.8 min (18,522-point k-mesh for the non-self-consistent bands) on 4 vCPUs (Intel Xeon).", "Together these used 19 vCPU-minutes."]}}